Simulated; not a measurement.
{"material": "amorphous Sn₀.₇Al₀.₃O₁.₈₅ on Si", "family": "amorphous insulators on silicon, germanium and other cubic channels", "design": {"channel": "Si", "host": "Sn", "guest": "Al", "share": 0.3, "nitrogen": 0}, "what": "one periodic stack of amorphous Sn₀.₇Al₀.₃O₁.₈₅ and Si(001), with two interfaces", "formula": "Al14Sn32O101Si88", "method": "A stack is periodic, with two abrupt interfaces on Si(001), and has no native oxide, interlayer, hydrogen or fixed charge. The insulator has just enough extra anions to take the electrons of the faces' cut bonds. The insulator was melted and quenched between the faces by the learned potential PET-MAD, with every mass set to 25 u, under restraints that keep the channel whole, its back bonds free of anions, the anions apart and the film unpolarised. Then r²SCAN relaxed it for up to about eight steps at one k-point, with the channel's inner planes held, and lined up the two sides by the potentials at their atoms. The insulator's edges are medians over 6 cells of the glass alone, which PET-MAD quenched and r²SCAN relaxed. They are from PBE0 with 1/ε∞ of exact exchange, in one snapshot of PET-MAD's zero-point and 300 K vibrations. The channel's edges are HSE06's at r²SCAN's lattice, with the valence edge raised as spin–orbit coupling raises r²SCAN's. The code is our DFT code, but for the channel's lattice and spin–orbit shift and the glass's ε∞, which are VASP's.", "check_against_measurements": {"summary": "This method failed its check, against internal photoemission from one group on 12 channels and photoemission from seven groups on silicon. Between channels, a change in the insulator's conduction edge over the channel's valence edge was 0.68 eV off (root mean square), where 0.5 was allowed and predicting no change gives 0.70. A change of insulator was 0.69 eV off for electrons, against 0.64, and 0.87 for holes, against 0.92. Without silica, both were about twice as far off as predicting no change. Against internal photoemission, the conduction edges of insulators other than silica lay 0.5 eV too low on silicon, on average, and 0.5 eV too high on germanium. Barriers for holes were 0.7 eV too high on average, and Al₂O₃'s and HfO₂'s on silicon 0.9 to 2.3 eV too high. Nine of the alloy channels weren't compared, SiGe among them. The channel's gap, which the barrier for electrons subtracts, is unchecked, as are the density, the permittivity and the bonds.", "properties": {}}, "caveats": ["The potential feels no long-range field, and it sets where the ions near the interface end up, and so the interface's dipole. Melting eight pairs again in r²SCAN moved their mean barriers by up to 0.7 eV, and the standard errors leave that out.", "A stack has a gap if r²SCAN gives it over 0.3 eV at its one k-point. The others are averaged in, and the mean is unsound if they are the majority.", "By our own rule, a cell is partly crystallised if its cations' strongest Bragg peak is over half a perfect crystal's. Glassy ones have 0.15 to 0.4 of it, and some lie between.", "The hybrid's gaps of these glasses can miss those of real films by about 2 eV either way. Silica's is 9.9 eV against a measured 8.9 (Afanas'ev and Stesmans, 2000)."], "this_stack": {"electron_barrier_ev": null, "hole_barrier_ev": null, "r2scan_gap_at_one_k_point_ev": 0.044}, "mean_of_all_stacks": {"electron_barrier_ev": null, "hole_barrier_ev": null, "percent_with_a_gap": 20.0}, "partly_crystallised": false, "strongest_bragg_peak_of_the_cations": 0.226, "mean_atom_of_the_channel_faces": {"bonds_to_insulator_anions": 2.062, "bonds_to_insulator_cations": 0.0, "bonds_along_the_face": 0.0, "share_with_under_four_bonds": 0.0}, "largest_force_left_ev_angstrom": 0.069, "quench_ps": 14.4, "structure_from_learned_potential": {"lattice_angstrom": [[10.88, 0.0, 0.0], [0.0, 10.88, 0.0], [0.0, 0.0, 31.328]], "sites_fractional": [["Si", 0.9733, 0.9878, 0.4326], ["Si", 0.2789, 0.2593, 0.4364], ["Si", 0.0098, 0.505, 0.4353], ["Si", 0.2157, 0.7152, 0.4433], ["Si", 0.5198, 0.0205, 0.432], ["Si", 0.7294, 0.2287, 0.437], ["Si", 0.4758, 0.4792, 0.4339], ["Si", 0.7785, 0.7672, 0.4307], ["Si", 0.1234, 0.3615, 0.394], ["Si", 0.3798, 0.1262, 0.3879], ["Si", 0.1275, 0.8748, 0.3961], ["Si", 0.3687, 0.6266, 0.3939], ["Si", 0.6236, 0.3732, 0.3924], ["Si", 0.8699, 0.1293, 0.3895], ["Si", 0.6228, 0.8692, 0.3912], ["Si", 0.8762, 0.6174, 0.3892], ["Si", 0.9998, 0.2483, 0.3475], ["Si", 0.2487, 0.9974, 0.3491], ["Si", 0.0036, 0.7506, 0.3486], ["Si", 0.2461, 0.4965, 0.3496], ["Si", 0.5026, 0.2527, 0.3461], ["Si", 0.7465, 0.9984, 0.3474], ["Si", 0.4955, 0.7467, 0.3487], ["Si", 0.7462, 0.4973, 0.3477], ["Si", 0.125, 0.125, 0.3039], ["Si", 0.375, 0.375, 0.3039], ["Si", 0.125, 0.625, 0.3039], ["Si", 0.375, 0.875, 0.3039], ["Si", 0.625, 0.125, 0.3039], ["Si", 0.875, 0.375, 0.3039], ["Si", 0.625, 0.625, 0.3039], ["Si", 0.875, 0.875, 0.3039], ["Si", 0.0, 0.0, 0.2605], ["Si", 0.25, 0.25, 0.2605], ["Si", 0.0, 0.5, 0.2605], ["Si", 0.25, 0.75, 0.2605], ["Si", 0.5, 0.0, 0.2605], ["Si", 0.75, 0.25, 0.2605], ["Si", 0.5, 0.5, 0.2605], ["Si", 0.75, 0.75, 0.2605], ["Si", 0.125, 0.375, 0.217], ["Si", 0.375, 0.125, 0.217], ["Si", 0.125, 0.875, 0.217], ["Si", 0.375, 0.625, 0.217], ["Si", 0.625, 0.375, 0.217], ["Si", 0.875, 0.125, 0.217], ["Si", 0.625, 0.875, 0.217], ["Si", 0.875, 0.625, 0.217], ["Si", 0.0, 0.25, 0.1736], ["Si", 0.25, 0.0, 0.1736], ["Si", 0.0, 0.75, 0.1736], ["Si", 0.25, 0.5, 0.1736], ["Si", 0.5, 0.25, 0.1736], ["Si", 0.75, 0.0, 0.1736], ["Si", 0.5, 0.75, 0.1736], ["Si", 0.75, 0.5, 0.1736], ["Si", 0.125, 0.125, 0.1302], ["Si", 0.375, 0.375, 0.1302], ["Si", 0.125, 0.625, 0.1302], ["Si", 0.375, 0.875, 0.1302], ["Si", 0.625, 0.125, 0.1302], ["Si", 0.875, 0.375, 0.1302], ["Si", 0.625, 0.625, 0.1302], ["Si", 0.875, 0.875, 0.1302], ["Si", 0.9987, 0.9995, 0.087], ["Si", 0.256, 0.2492, 0.0859], ["Si", 0.9977, 0.5006, 0.0866], ["Si", 0.2496, 0.7484, 0.0832], ["Si", 0.5005, 0.9979, 0.0858], ["Si", 0.7509, 0.2545, 0.0878], ["Si", 0.4931, 0.5033, 0.0822], ["Si", 0.7521, 0.7493, 0.0862], ["Si", 0.1271, 0.3765, 0.0452], ["Si", 0.3797, 0.1225, 0.0406], ["Si", 0.1119, 0.8691, 0.0423], ["Si", 0.368, 0.628, 0.0322], ["Si", 0.6282, 0.3729, 0.0425], ["Si", 0.8804, 0.135, 0.0456], ["Si", 0.6309, 0.8766, 0.0426], ["Si", 0.8751, 0.6248, 0.0419], ["Si", 0.0288, 0.2326, 0.0005], ["Si", 0.2252, 0.0141, 0.0016], ["Si", 0.999, 0.7325, 0.9861], ["Si", 0.2007, 0.5121, 0.9913], ["Si", 0.5369, 0.222, 0.9981], ["Si", 0.7473, 0.0225, 0.0029], ["Si", 0.5341, 0.7417, 0.9924], ["Si", 0.7293, 0.5182, 0.9974], ["O", 0.24, 0.5406, 0.8602], ["Sn", 0.8268, 0.5918, 0.9048], ["O", 0.2555, 0.1376, 0.7332], ["Sn", 0.9257, 0.9893, 0.6869], ["O", 0.1306, 0.7252, 0.6072], ["O", 0.6381, 0.11, 0.4397], ["O", 0.9627, 0.9549, 0.7797], ["O", 0.1255, 0.1293, 0.8182], ["O", 0.5628, 0.4331, 0.5613], ["O", 0.7404, 0.7044, 0.4748], ["O", 0.4826, 0.1998, 0.8716], ["Sn", 0.1802, 0.905, 0.9082], ["Sn", 0.917, 0.2949, 0.6752], ["O", 0.4817, 0.2836, 0.7389], ["O", 0.8546, 0.1107, 0.8398], ["O", 0.0242, 0.0071, 0.8931], ["O", 0.5089, 0.8106, 0.6235], ["O", 0.1472, 0.1582, 0.6437], ["O", 0.1058, 0.9165, 0.7152], ["O", 0.654, 0.6442, 0.5695], ["Sn", 0.4892, 0.9416, 0.6671], ["Sn", 0.2122, 0.6365, 0.5538], ["Sn", 0.7133, 0.4944, 0.6032], ["Sn", 0.639, 0.9142, 0.7559], ["O", 0.6972, 0.262, 0.8806], ["O", 0.3323, 0.4936, 0.5473], ["O", 0.4923, 0.563, 0.8074], ["O", 0.1943, 0.2929, 0.8782], ["Sn", 0.0909, 0.538, 0.7465], ["Al", 0.9077, 0.8016, 0.7657], ["O", 0.1003, 0.6228, 0.9827], ["O", 0.7725, 0.2766, 0.483], ["Al", 0.6776, 0.3066, 0.53], ["O", 0.9005, 0.7626, 0.5421], ["O", 0.1514, 0.0164, 0.5581], ["O", 0.5325, 0.5354, 0.4769], ["Sn", 0.0651, 0.6379, 0.8482], ["Sn", 0.1475, 0.0071, 0.7693], ["Sn", 0.1813, 0.8182, 0.666], ["Sn", 0.3944, 0.4484, 0.7617], ["O", 0.5906, 0.0909, 0.647], ["O", 0.9803, 0.4714, 0.4836], ["O", 0.01, 0.6836, 0.7823], ["O", 0.0447, 0.926, 0.6398], ["O", 0.9917, 0.2984, 0.9568], ["O", 0.3911, 0.0745, 0.8022], ["O", 0.8147, 0.3, 0.7925], ["Sn", 0.738, 0.0589, 0.6011], ["Sn", 0.0231, 0.5542, 0.6351], ["Sn", 0.0137, 0.1093, 0.5347], ["O", 0.6644, 0.0654, 0.7947], ["O", 0.1099, 0.6389, 0.6881], ["Sn", 0.8443, 0.1173, 0.775], ["O", 0.5111, 0.4681, 0.8929], ["O", 0.6388, 0.1155, 0.9852], ["O", 0.8652, 0.7192, 0.9535], ["O", 0.4973, 0.0269, 0.7243], ["Al", 0.8237, 0.3272, 0.8503], ["O", 0.5276, 0.955, 0.8602], ["O", 0.203, 0.4352, 0.9478], ["Al", 0.7679, 0.7569, 0.6684], ["Sn", 0.5751, 0.2558, 0.6805], ["O", 0.7959, 0.4314, 0.5488], ["O", 0.8649, 0.135, 0.6471], ["O", 0.7044, 0.2144, 0.5749], ["O", 0.8408, 0.9763, 0.967], ["O", 0.9723, 0.1565, 0.7235], ["O", 0.3406, 0.2325, 0.5723], ["O", 0.4038, 0.0042, 0.5649], ["O", 0.4637, 0.5872, 0.7239], ["O", 0.2802, 0.9553, 0.9576], ["Sn", 0.656, 0.0855, 0.8598], ["O", 0.8765, 0.8042, 0.7098], ["Sn", 0.2613, 0.0832, 0.6017], ["O", 0.015, 0.0564, 0.4756], ["O", 0.0141, 0.2791, 0.5473], ["O", 0.6223, 0.6208, 0.9905], ["O", 0.3097, 0.9603, 0.6475], ["O", 0.7433, 0.3047, 0.7074], ["Sn", 0.6806, 0.6192, 0.8141], ["O", 0.5014, 0.2878, 0.9545], ["O", 0.0822, 0.3828, 0.66], ["O", 0.2627, 0.1914, 0.4822], ["Al", 0.197, 0.402, 0.8356], ["O", 0.2615, 0.5973, 0.7731], ["O", 0.2885, 0.9953, 0.8678], ["O", 0.3234, 0.3365, 0.8085], ["O", 0.7528, 0.7854, 0.7866], ["O", 0.4992, 0.8268, 0.7865], ["O", 0.4237, 0.7679, 0.867], ["O", 0.54, 0.2518, 0.5063], ["O", 0.4499, 0.9973, 0.4765], ["Al", 0.796, 0.4065, 0.7501], ["O", 0.0061, 0.522, 0.8968], ["O", 0.0727, 0.4686, 0.8081], ["O", 0.9076, 0.734, 0.8691], ["Sn", 0.4167, 0.3849, 0.5994], ["Sn", 0.7211, 0.7814, 0.5314], ["Al", 0.4092, 0.1373, 0.7524], ["Sn", 0.4915, 0.649, 0.6622], ["O", 0.056, 0.5257, 0.5699], ["O", 0.1275, 0.123, 0.9882], ["O", 0.2267, 0.7165, 0.4951], ["O", 0.388, 0.2707, 0.6568], ["O", 0.0493, 0.8332, 0.9479], ["O", 0.3674, 0.3792, 0.4435], ["O", 0.3551, 0.7779, 0.6927], ["O", 0.659, 0.686, 0.8741], ["Sn", 0.2198, 0.2689, 0.6858], ["Sn", 0.4921, 0.5994, 0.5338], ["O", 0.5374, 0.7792, 0.5176], ["O", 0.5332, 0.7999, 0.9452], ["O", 0.7981, 0.9017, 0.6377], ["O", 0.6733, 0.6212, 0.6557], ["O", 0.8672, 0.4391, 0.6358], ["Sn", 0.8884, 0.8832, 0.9149], ["Sn", 0.9498, 0.8379, 0.5954], ["O", 0.6469, 0.9283, 0.5648], ["O", 0.233, 0.4071, 0.7281], ["O", 0.8737, 0.879, 0.4432], ["O", 0.111, 0.6147, 0.4334], ["O", 0.7121, 0.5346, 0.7607], ["O", 0.7869, 0.4913, 0.8498], ["Al", 0.393, 0.913, 0.8298], ["Al", 0.577, 0.826, 0.8919], ["Sn", 0.3684, 0.7349, 0.7557], ["O", 0.768, 0.4748, 0.949], ["O", 0.27, 0.8719, 0.7868], ["Al", 0.5481, 0.3179, 0.9031], ["O", 0.1683, 0.7766, 0.865], ["Al", 0.0061, 0.137, 0.8594], ["O", 0.6168, 0.8222, 0.6984], ["Al", 0.9556, 0.4231, 0.5357], ["Sn", 0.4124, 0.5895, 0.8664], ["Sn", 0.411, 0.137, 0.517], ["O", 0.3712, 0.7243, 0.5662], ["Al", 0.4801, 0.8571, 0.5657], ["O", 0.3758, 0.5392, 0.6327], ["Al", 0.0743, 0.3739, 0.9162], ["O", 0.8923, 0.0063, 0.5668], ["O", 0.5869, 0.3896, 0.6383], ["O", 0.724, 0.9303, 0.8914], ["Sn", 0.3136, 0.172, 0.8503], ["O", 0.7703, 0.0207, 0.7251], ["O", 0.9686, 0.2914, 0.8734], ["O", 0.8919, 0.6884, 0.632], ["O", 0.9411, 0.4367, 0.726]]}, "structure_after_r2scan": {"lattice_angstrom": [[10.88, 0.0, 0.0], [0.0, 10.88, 0.0], [0.0, 0.0, 31.328]], "sites_fractional": [["Si", 0.9734, 0.9878, 0.433], ["Si", 0.2786, 0.2622, 0.4373], ["Si", 0.0099, 0.5076, 0.4358], ["Si", 0.2181, 0.7165, 0.4425], ["Si", 0.5199, 0.0234, 0.433], ["Si", 0.7312, 0.2287, 0.4378], ["Si", 0.4761, 0.4805, 0.4349], ["Si", 0.7784, 0.7691, 0.4315], ["Si", 0.1229, 0.3631, 0.3944], ["Si", 0.3786, 0.1274, 0.3889], ["Si", 0.128, 0.8752, 0.396], ["Si", 0.3698, 0.627, 0.3936], ["Si", 0.6253, 0.3746, 0.3934], ["Si", 0.8707, 0.1295, 0.3896], ["Si", 0.622, 0.8706, 0.3919], ["Si", 0.8758, 0.6195, 0.3896], ["Si", 0.0002, 0.2488, 0.3477], ["Si", 0.2492, 0.9982, 0.3492], ["Si", 0.0037, 0.7508, 0.3491], ["Si", 0.2463, 0.4967, 0.3501], ["Si", 0.5032, 0.2532, 0.3474], ["Si", 0.7464, 0.9987, 0.3481], ["Si", 0.4965, 0.7477, 0.3487], ["Si", 0.747, 0.4979, 0.348], ["Si", 0.125, 0.125, 0.3039], ["Si", 0.375, 0.375, 0.3039], ["Si", 0.125, 0.625, 0.3039], ["Si", 0.375, 0.875, 0.3039], ["Si", 0.625, 0.125, 0.3039], ["Si", 0.875, 0.375, 0.3039], ["Si", 0.625, 0.625, 0.3039], ["Si", 0.875, 0.875, 0.3039], ["Si", 0.0, 0.0, 0.2605], ["Si", 0.25, 0.25, 0.2605], ["Si", 0.0, 0.5, 0.2605], ["Si", 0.25, 0.75, 0.2605], ["Si", 0.5, 0.0, 0.2605], ["Si", 0.75, 0.25, 0.2605], ["Si", 0.5, 0.5, 0.2605], ["Si", 0.75, 0.75, 0.2605], ["Si", 0.125, 0.375, 0.217], ["Si", 0.375, 0.125, 0.217], ["Si", 0.125, 0.875, 0.217], ["Si", 0.375, 0.625, 0.217], ["Si", 0.625, 0.375, 0.217], ["Si", 0.875, 0.125, 0.217], ["Si", 0.625, 0.875, 0.217], ["Si", 0.875, 0.625, 0.217], ["Si", 0.0, 0.25, 0.1736], ["Si", 0.25, 0.0, 0.1736], ["Si", 0.0, 0.75, 0.1736], ["Si", 0.25, 0.5, 0.1736], ["Si", 0.5, 0.25, 0.1736], ["Si", 0.75, 0.0, 0.1736], ["Si", 0.5, 0.75, 0.1736], ["Si", 0.75, 0.5, 0.1736], ["Si", 0.125, 0.125, 0.1302], ["Si", 0.375, 0.375, 0.1302], ["Si", 0.125, 0.625, 0.1302], ["Si", 0.375, 0.875, 0.1302], ["Si", 0.625, 0.125, 0.1302], ["Si", 0.875, 0.375, 0.1302], ["Si", 0.625, 0.625, 0.1302], ["Si", 0.875, 0.875, 0.1302], ["Si", 0.9982, 1.0, 0.0875], ["Si", 0.2566, 0.2485, 0.0865], ["Si", 0.9986, 0.5001, 0.0871], ["Si", 0.249, 0.7481, 0.0834], ["Si", 0.5009, 0.9973, 0.0862], ["Si", 0.7509, 0.2545, 0.0883], ["Si", 0.4936, 0.5033, 0.0827], ["Si", 0.7522, 0.7489, 0.0867], ["Si", 0.1281, 0.3762, 0.0462], ["Si", 0.3801, 0.1222, 0.0412], ["Si", 0.1115, 0.8698, 0.0428], ["Si", 0.3687, 0.6282, 0.0327], ["Si", 0.6273, 0.3718, 0.0432], ["Si", 0.8805, 0.1357, 0.0464], ["Si", 0.6308, 0.8751, 0.0432], ["Si", 0.8747, 0.6236, 0.0427], ["Si", 0.0289, 0.2333, 0.0023], ["Si", 0.2248, 0.015, 0.0033], ["Si", 0.001, 0.7348, 0.9892], ["Si", 0.2028, 0.5135, 0.9939], ["Si", 0.537, 0.2201, 0.9996], ["Si", 0.7472, 0.0217, 0.0051], ["Si", 0.5332, 0.7402, 0.9944], ["Si", 0.7287, 0.518, 0.9995], ["O", 0.2442, 0.5492, 0.8628], ["Sn", 0.8299, 0.5925, 0.9079], ["O", 0.2556, 0.1451, 0.735], ["Sn", 0.926, 0.9953, 0.6879], ["O", 0.1305, 0.7347, 0.6053], ["O", 0.6389, 0.1112, 0.441], ["O", 0.9618, 0.9591, 0.7816], ["O", 0.1252, 0.1333, 0.8199], ["O", 0.5611, 0.4404, 0.5629], ["O", 0.7418, 0.7044, 0.4755], ["O", 0.4833, 0.2051, 0.8721], ["Sn", 0.1795, 0.9095, 0.9096], ["Sn", 0.9177, 0.3017, 0.6765], ["O", 0.4824, 0.2887, 0.7406], ["O", 0.8553, 0.115, 0.8413], ["O", 0.0231, 0.0112, 0.8953], ["O", 0.5097, 0.8168, 0.6238], ["O", 0.149, 0.1624, 0.6453], ["O", 0.1054, 0.9259, 0.7159], ["O", 0.6576, 0.6482, 0.5693], ["Sn", 0.4901, 0.9471, 0.6678], ["Sn", 0.2122, 0.6453, 0.5534], ["Sn", 0.7133, 0.4987, 0.6039], ["Sn", 0.6383, 0.9185, 0.7569], ["O", 0.6979, 0.2633, 0.8823], ["O", 0.3306, 0.5007, 0.5493], ["O", 0.4984, 0.5654, 0.81], ["O", 0.1947, 0.2983, 0.8799], ["Sn", 0.0929, 0.5452, 0.7477], ["Al", 0.9075, 0.8065, 0.7669], ["O", 0.1024, 0.6244, 0.9857], ["O", 0.776, 0.2729, 0.4841], ["Al", 0.6818, 0.3082, 0.5305], ["O", 0.8999, 0.7704, 0.5424], ["O", 0.1504, 0.0221, 0.5594], ["O", 0.5308, 0.5384, 0.4779], ["Sn", 0.0658, 0.6433, 0.8498], ["Sn", 0.1459, 0.015, 0.7699], ["Sn", 0.1828, 0.8254, 0.6666], ["Sn", 0.3967, 0.4541, 0.7629], ["O", 0.5928, 0.0935, 0.6475], ["O", 0.9772, 0.4724, 0.4836], ["O", 0.0105, 0.6902, 0.7841], ["O", 0.0435, 0.9317, 0.6409], ["O", 0.9913, 0.2994, 0.9585], ["O", 0.3919, 0.0805, 0.8036], ["O", 0.8147, 0.3035, 0.7945], ["Sn", 0.7387, 0.0627, 0.602], ["Sn", 0.0241, 0.5597, 0.635], ["Sn", 0.0149, 0.1145, 0.5342], ["O", 0.6649, 0.0685, 0.7968], ["O", 0.1092, 0.6435, 0.6887], ["Sn", 0.8445, 0.1211, 0.7767], ["O", 0.5109, 0.4712, 0.8964], ["O", 0.6389, 0.1136, 0.9867], ["O", 0.864, 0.7213, 0.9556], ["O", 0.4963, 0.0283, 0.7262], ["Al", 0.824, 0.3303, 0.8523], ["O", 0.5273, 0.9594, 0.8624], ["O", 0.2035, 0.4376, 0.9498], ["Al", 0.7702, 0.7631, 0.6687], ["Sn", 0.5778, 0.2605, 0.6818], ["O", 0.7962, 0.4324, 0.5498], ["O", 0.8647, 0.1408, 0.6489], ["O", 0.7037, 0.2186, 0.5763], ["O", 0.8432, 0.977, 0.9692], ["O", 0.9725, 0.1596, 0.726], ["O", 0.342, 0.2391, 0.5731], ["O", 0.4045, 0.0105, 0.5655], ["O", 0.4663, 0.5958, 0.7257], ["O", 0.2799, 0.9569, 0.959], ["Sn", 0.6565, 0.0878, 0.8616], ["O", 0.8761, 0.8101, 0.711], ["Sn", 0.2618, 0.0904, 0.6024], ["O", 0.0172, 0.0574, 0.4757], ["O", 0.0156, 0.2834, 0.5483], ["O", 0.6219, 0.6197, 0.9908], ["O", 0.3116, 0.9693, 0.6481], ["O", 0.747, 0.3114, 0.7092], ["Sn", 0.684, 0.6249, 0.8164], ["O", 0.5018, 0.2844, 0.9556], ["O", 0.0828, 0.3871, 0.6602], ["O", 0.2615, 0.1958, 0.4836], ["Al", 0.1997, 0.4108, 0.8383], ["O", 0.2643, 0.6042, 0.7744], ["O", 0.2886, 0.0025, 0.8697], ["O", 0.3238, 0.3438, 0.8109], ["O", 0.7527, 0.7916, 0.7882], ["O", 0.499, 0.8329, 0.7887], ["O", 0.4202, 0.7738, 0.8689], ["O", 0.5415, 0.2577, 0.5075], ["O", 0.4514, 0.0021, 0.4781], ["Al", 0.8002, 0.4108, 0.7521], ["O", 0.0091, 0.5263, 0.8989], ["O", 0.076, 0.4777, 0.8106], ["O", 0.9058, 0.7347, 0.871], ["Sn", 0.4163, 0.3922, 0.6009], ["Sn", 0.7216, 0.7859, 0.5313], ["Al", 0.4103, 0.1423, 0.7535], ["Sn", 0.4936, 0.6573, 0.6637], ["O", 0.0551, 0.5307, 0.5698], ["O", 0.1269, 0.1233, 0.9896], ["O", 0.2342, 0.7217, 0.4943], ["O", 0.3876, 0.2805, 0.6575], ["O", 0.0505, 0.8297, 0.948], ["O", 0.368, 0.3808, 0.4447], ["O", 0.3606, 0.7883, 0.694], ["O", 0.6552, 0.6901, 0.8758], ["Sn", 0.2206, 0.2761, 0.6868], ["Sn", 0.492, 0.6046, 0.5345], ["O", 0.5385, 0.7837, 0.5182], ["O", 0.5306, 0.8004, 0.9472], ["O", 0.7994, 0.9073, 0.6383], ["O", 0.6749, 0.6286, 0.6558], ["O", 0.8668, 0.4458, 0.6369], ["Sn", 0.8885, 0.8841, 0.9173], ["Sn", 0.953, 0.8439, 0.5955], ["O", 0.6485, 0.9329, 0.5651], ["O", 0.2334, 0.4137, 0.7296], ["O", 0.8718, 0.882, 0.4447], ["O", 0.1129, 0.6149, 0.4354], ["O", 0.7216, 0.5415, 0.7637], ["O", 0.7869, 0.4944, 0.8528], ["Al", 0.3922, 0.9196, 0.8314], ["Al", 0.5742, 0.8301, 0.8942], ["Sn", 0.3679, 0.7436, 0.7566], ["O", 0.7697, 0.474, 0.9512], ["O", 0.2694, 0.8806, 0.7878], ["Al", 0.5491, 0.3202, 0.9049], ["O", 0.1644, 0.7861, 0.8647], ["Al", 0.0063, 0.1411, 0.8615], ["O", 0.6198, 0.828, 0.699], ["Al", 0.956, 0.4271, 0.5361], ["Sn", 0.4184, 0.595, 0.8684], ["Sn", 0.4116, 0.1432, 0.5177], ["O", 0.3726, 0.7304, 0.5667], ["Al", 0.4812, 0.8632, 0.566], ["O", 0.3787, 0.5459, 0.6346], ["Al", 0.0749, 0.3767, 0.9189], ["O", 0.894, 0.014, 0.5675], ["O", 0.5899, 0.3947, 0.6396], ["O", 0.7239, 0.9338, 0.8936], ["Sn", 0.3138, 0.1787, 0.8512], ["O", 0.7703, 0.0261, 0.7268], ["O", 0.9682, 0.2953, 0.8755], ["O", 0.8937, 0.6951, 0.6324], ["O", 0.9459, 0.439, 0.7286]]}, "definitions": "The barrier for holes is the channel's valence edge less the insulator's, and that for electrons is the insulator's conduction edge less the channel's. By our own rule, the glass's valence edge passes over one filled level for every 20 anions, which in oxides usually puts it 0.2 to 0.7 eV under the highest, and with nitrogen can put it further. Its conduction edge passes over up to as many empty levels that are spread over fewer than ten atoms.", "notes_on_the_results": {"why_null": "Most of this design's stacks have no gap, so charge can cross their interfaces and pin the line-up. The mean barriers are left null, as are those of each stack with no gap."}, "run_times": ["r²SCAN and HSE06 on the channel's crystal in our DFT code (8 atoms): 26 s on 16 vCPUs (Intel Xeon).", "melt, quench and vibrations of the glass with PET-MAD, 6 runs (114 atoms): 1,437 to 2,734 s each on 4 vCPUs (AMD EPYC, Intel Xeon).", "r²SCAN relaxation of the glass in our DFT code, 6 runs (114 atoms): 235 to 470 s each on 16 vCPUs (AMD EPYC, Intel Xeon).", "levels of the glass in our DFT code, once with HSE06 and twice with dielectric-dependent PBE0, 6 runs (114 atoms): 297 to 503 s each on 16 vCPUs (AMD EPYC, Intel Xeon).", "melt and quench of the insulator on the channel with PET-MAD, 10 runs (235 atoms): 622 to 3,189 s each on 16 vCPUs (AMD EPYC, Intel Xeon).", "r²SCAN relaxation of the stack in our DFT code, 10 runs (235 atoms): 167 to 335 s each on 16 vCPUs (AMD EPYC, Intel Xeon)."]}